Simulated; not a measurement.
{"formula": "TiAuAl", "space_group": "P6_3/mmc", "property": "magnetic ordering temperature, exchange couplings and magnons", "method": {"name": "r²SCAN linear response, with a classical Monte Carlo", "program": "The DFT code and UppASD 6.0.2"}, "notes": ["The spins are turned slightly, with all the electrons free to relax, and the energy is mapped on E = −Σ J e·e over pairs of unit vectors, so a positive J favours parallel spins.", "The Curie–Weiss temperature is much rougher than an ordering temperature, and can have the wrong sign where couplings compete.", "A coupling's neighbours are the number of such pairs that an atom of its first site has, on average.", "The values leave out spin–orbit coupling.", "The remaining notes are on the crystal's structure and ground state.", "r²SCAN can give a metal moments that are too large, or that the real one lacks, and can choose the wrong order."], "caution": "Some of these results are doubtful; see the notes after them.", "values": {"neel_temperature_K": 108, "mean_field_temperature_K": 194, "curie_weiss_temperature_K": 89, "model_keeps_the_order": true, "magnon_bandwidth_meV": 194, "fastest_magnon_speed_km_per_s": 43, "slowest_magnon_speed_km_per_s": 20, "mean_spins_with_what_they_induce_μB": {"Ti": 0.97}, "chief_couplings": [{"pair": "Ti–Ti", "distance_Å": 2.92, "neighbours": 2, "spins": "parallel", "J_meV": 15.4}, {"pair": "Ti–Ti", "distance_Å": 4.41, "neighbours": 6, "spins": "67% opposed", "J_meV": -3.0}, {"pair": "Ti–Ti", "distance_Å": 5.29, "neighbours": 4, "spins": "parallel", "J_meV": 1.7}, {"pair": "Ti–Ti", "distance_Å": 5.29, "neighbours": 8, "spins": "opposed", "J_meV": 0.2}, {"pair": "Ti–Ti", "distance_Å": 5.84, "neighbours": 2, "spins": "parallel", "J_meV": 3.4}, {"pair": "Ti–Ti", "distance_Å": 7.32, "neighbours": 12, "spins": "67% opposed", "J_meV": {"from": -0.8, "to": -0.4}}, {"pair": "Ti–Ti", "distance_Å": 8.17, "neighbours": 12, "spins": "67% opposed", "J_meV": 0.5}, {"pair": "Ti–Ti", "distance_Å": 8.77, "neighbours": 2, "spins": "parallel", "J_meV": 0.9}]}, "structure": {"cell": {"a": 4.406, "c": 5.844}, "sites": [["Ti", "2a", 0, 0, 0], ["Au", "2c", "1/3", "2/3", 0.25], ["Al", "2d", "1/3", "2/3", 0.75]], "relaxed_in": "r²SCAN", "starting_structure": "a calculated one from the Materials Project"}, "ground_state": {"method": "r²SCAN", "program": "dft", "energy_above_hull_meV_per_atom": 0, "magnetic_order": "antiferromagnetic"}, "notes_on_the_results": {"notes": ["In this calculation it is a metal.", "All of one atom's couplings add up to: Ti +57.1 meV. In such a sum each counts as positive where it favours this order. The model fades them out between 12 and 24 Å, and each sum is of the faded ones, though the chief couplings are given whole. Pairs that the crystal's symmetry relates have different couplings in this order, which no Heisenberg model on a rigid lattice would give. One cause may be that the order strains the cell, so that the pairs' lengths differ from those listed by up to 0.02 Å. The couplings are therefore averaged for all but the magnons, and then add up to: Ti +50.2 meV. In the model, parallel spins lie 14 meV per spin above this order, with the structure held.", "In the model this order is stable against every small turn, so no spiral, canting or other order lies lower.", "Moments this small change their size as they turn, which the model leaves out, so the temperatures may be wrong by a factor of two or more. Couplings that oppose this order cancel 37% of those that favour it. The Monte Carlo's figure is sensitive to errors in that share.", "The magnons are from linear spin-wave theory without anisotropy. The higher magnons would be broadened by the electrons' spin flips. The model holds these small moments at a fixed size, so its magnons may be far off.", "The response is on a k-mesh of 693 points, with a smearing of 0.1 eV.", "A metal's distant couplings converge slowly. In our test on 142 metals of up to 16 atoms, by the force theorem, a k-mesh 1.5 times as fine, with the couplings faded out by 36 Å, changed the mean-field temperature by a median 1%. It changed those stiffnesses and magnon speeds that we would give as values by a median 3%, and one in ten by over 14%, and it reversed the order's stability against small turns in 9 of the metals.", "The remaining notes are on the crystal's structure and ground state.", "A non-collinear magnetic order, of which none was calculated, is likely to be lower.", "In its magnetic order, a distortion strains the crystal by up to 0.2%, which is averaged out in the structure that is given."]}, "run_times": {"this_property": ["r²SCAN single point (12 atoms, 72 k-points, spin-polarised, light settings): 9 s on 4 vCPUs (AMD EPYC).", "r²SCAN single point with exchange couplings (12 atoms, 693 k-points, spin-polarised): 14 min on 16 vCPUs (Intel Xeon).", "UppASD, classical Heisenberg Monte Carlo temperature scan with the model's ground state and spin waves (4 spins and 2,376 couplings per cell, supercells of some thousands of spins): 5.2 min on 4 vCPUs (AMD EPYC).", "Together these used 4.1 vCPU-hours."]}}